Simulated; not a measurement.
{"formula": "Ba3Si2B6O16", "space_group": "P-1", "property": "large polarons", "method": {"name": "r²SCAN, by Fröhlich's model and Feynman's solution of it, from the band masses, the Born charges and the vibrations at Γ", "program": "dft", "known_error": "In our tests on six simple semiconductors and halides, the electrons' coupling lay within 20% of the value that follows from measurements in five (listed by Devreese, arXiv:cond-mat/0004497) and was half of it in CuCl (whose measured phonon we took from memory), and holes, edges of d or f bands and compounds of Pb, Bi or Po weren't tested."}, "notes": ["Masses are in electron masses, at the polar phonons' energy from each band edge, and α is the Fröhlich coupling. The model leaves out short-range forces, which can trap a carrier whatever its α.", "Here k is in the reciprocal vectors of the cell that is given.", "The remaining notes are on the crystal's structure and ground state.", "The gap in r²SCAN is typically 20 to 30% too narrow, by our tests."], "caution": "Some of these results are doubtful; see the notes after them.", "values": {"electron_frohlich_coupling": 2.96, "electron_polaron_binding_meV": 179, "electron_polaron_mass_m_e": 1.1, "hole_frohlich_coupling": null, "hole_polaron_binding_meV": null, "hole_polaron_mass_m_e": null, "mean_longitudinal_polar_phonon_meV": 58}, "structure": {"cell": {"a": 5.032, "b": 7.572, "c": 8.547, "alpha": 77.17, "beta": 77.73, "gamma": 87.36}, "sites": [["Ba", "1a", 0, 0, 0], ["Ba", "2i", 0.1211, 0.5798, 0.7341], ["Si", "2i", 0.2589, 0.1738, 0.5595], ["B", "2i", 0.3167, 0.7597, 0.296], ["B", "2i", 0.469, 0.3047, 0.9755], ["B", "2i", 0.4787, 0.0916, 0.253], ["O", "2i", 0.0287, 0.7267, 0.3888], ["O", "2i", 0.2003, 0.3242, 0.9943], ["O", "2i", 0.2786, 0.972, 0.6724], ["O", "2i", 0.2847, 0.1783, 0.3665], ["O", "2i", 0.3551, 0.6391, 0.1784], ["O", "2i", 0.3655, 0.9451, 0.2048], ["O", "2i", 0.4041, 0.7715, 0.8954], ["O", "2i", 0.4987, 0.7057, 0.4147]], "relaxed_in": "r²SCAN", "starting_structure": "a measured one from the Crystallography Open Database"}, "ground_state": {"method": "r²SCAN", "program": "dft", "energy_above_hull_meV_per_atom": 0, "magnetic_order": "none"}, "notes_on_the_results": {"notes": ["ε∞ is 2.90 and ε₀ is 8.20, and 1/ε∞ − 1/ε₀, as a mean over directions, is 0.223. The longitudinal polar modes that screen most lie between 19 and 156 meV. One mean stands for them only roughly.", "Electrons, at Γ: the conductivity mass is 0.61, and α uses ⟨√m⟩² = 0.62. Summed over the polar modes, α is 2.96, and with a mean phonon of 58 meV the length √(ħ/2mω) is 10.3 Å. The polaron is bound by 179 meV, and its mass is 1.1.", "Holes, at the zone-boundary point k = (0, 0, 0.5): the conductivity mass is 5.2, and α uses ⟨√m⟩² = 6.5. Summed over the polar modes, α is 9.57, and with a mean phonon of 58 meV the length √(ħ/2mω) is 3.2 Å. The polaron is bound by 735 meV, and its mass is 2000. With the band's anisotropy, the coupling is taken to add to the polaron's mass as α = 12.80 would in a round band. By direction and band, the masses run from about 2.3 to 22 or more, so one mass stands for them only roughly. The polaron's binding and mass are unsure, since so strongly coupled a carrier may well trap itself and hop, which a large polaron's model doesn't describe. None of these numbers for the holes counts as a value, since in r²SCAN another valley at a point near k = (0.5, −0.02, 0.01), or a flat stretch of the band, lies within 0.05 eV of their edge, and the model leaves that out."]}, "run_times": {"this_property": ["r²SCAN DFPT Γ-point phonons, permittivity and Born charges with their ground state (27 atoms, 36 k-points, further k-points of its own for the field's response): 5 s on one H100 GPU.", "r²SCAN single point with band energies, 5 runs (27 atoms, 36 k-points): from 8 s (bands at 22 k-points) to 24 s (bands at 189 k-points) on 16 vCPUs (AMD EPYC), summing to 68 s.", "Together these used 18 vCPU-minutes and 5 s of an H100."]}}